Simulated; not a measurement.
{"title": "The residual resistivity of Mo (bcc) with N between the sites, 12.0 for each 100 of all its sites", "composition, at.%": {"Mo": 89.3, "N": 10.7}, "the perfect crystal": "Mo (bcc), Im-3m (229)", "series": ["The residual resistivity of Mo (bcc) with N between the sites", "The residual resistivity of Mo (bcc) with defects, about 12 for each 100 of all the crystal's sites", "The residual resistivity of conductors with N between the sites, about 12 for each 100 of all the crystal's sites"], "method": "The Kubo–Greenwood formula, summed by our own script on the levels and velocities of plane-wave PAW DFT in VASP 6.6.1, in r²SCAN, PBEsol and LDA, all on structures that PBEsol relaxed at 520 eV on 2×2×2 k-points. Each method has one self-consistent run on each cell, on 8 other inequivalent k-points, at 400 eV, with a Gaussian smearing of 0.1 eV and the PBE PAW datasets N and Mo. The runs have no spin, and no moments were tried. A periodic cell conducts perfectly by itself, so each one's conductivity, as a mean over directions, was summed with an added scattering rate η of 0.1 to 0.5 eV (a Lorentzian's half width), and fitted to 1/(ρ + aη) + cη. The result is the cells' mean ρ, and the extrapolation is our own. The atoms are at rest, so it leaves out phonons, as well as grain boundaries, surfaces, spin–orbit coupling and localisation beyond the cell.", "structures found by": "Three supercells of different shapes each had 200 Mo sites. In each, 24 N atoms were put at random, but at least 2.45 Å apart, on images of one place. That place is the lowest that the learned potential PET-MAD found for a lone one, by relaxing it from 3 holes and points between neighbours. Each cell was shaken and relaxed on PET-MAD, and PBEsol then relaxed its atoms and its cell. The disorder is frozen in, and wasn't annealed. We didn't calculate whether the crystal would hold so much, or would hold it in this form, so a real film may instead have other defects, clusters or a second phase.", "our tests": "We compared about 680 of our results with about 3 defects for each 100 sites, in PBEsol, with the dilute limit by another method and program, which they needn't match exactly. In hosts with ample carriers, about 530 defects with no spin gave a median of 0.99 times that limit, with four fifths between 0.78 and 1.22 times, and all between 0.3 and 2.5. Another 70 weak scatterers, whose limit is under 5 µΩ·cm, gave 0.8 to 2.3 times, and 34 that were run with spin 0.2 to 1.9. In semimetals and other hosts with few carriers, 46 gave 0.1 to 3.3 times. That leaves out the cases that we call unresolved and ten whose guests lay in another place, and no larger amount was compared. The functionals share these errors, so their spread is no bound on them.", "lab check": "This method narrowly passed its lab check on crystals. r²SCAN (or PBEsol, for three with moments) was off by a factor of 1.32 on average, where our limit for passing is 1.35, against the measured residual resistivities of 21 crystals with 2 to 26% of vacancies or solutes. It gave 0.6 to 1.3 times the measured value, but 3.5 times for one nitride whose perfect crystal is unstable. It put in the right order all ten pairs that differ only in amount, and whose measured values differ by over 20%. None had interstitials or exchanged atoms, and none was of NiAl, TiN, Ru, Mo, Rh or Ir.", "results": {"r²SCAN": {"the residual resistivity, in µΩ·cm": 61.0, "the same from each cell alone, µΩ·cm": [61.6, 60.6, 60.9], "the same from η of 0.2 to 0.6 eV, µΩ·cm": 62.4, "the same for the perfect crystal, which should give zero, µΩ·cm": 0.1, "states at the Fermi level, per eV and atom": 0.64, "the perfect crystal's states there": 0.52}, "PBEsol": {"the residual resistivity, in µΩ·cm": 59.1, "the same from each cell alone, µΩ·cm": [59.6, 58.9, 58.9], "the same from η of 0.2 to 0.6 eV, µΩ·cm": 60.3, "the same for the perfect crystal, which should give zero, µΩ·cm": 0.1, "states at the Fermi level, per eV and atom": 0.7, "the perfect crystal's states there": 0.57}, "LDA": {"the residual resistivity, in µΩ·cm": 58.5, "the same from each cell alone, µΩ·cm": [58.9, 58.3, 58.3], "the same from η of 0.2 to 0.6 eV, µΩ·cm": 59.6, "the same for the perfect crystal, which should give zero, µΩ·cm": 0.1, "states at the Fermi level, per eV and atom": 0.7, "the perfect crystal's states there": 0.57}}, "the methods' range, as % of their mean": 4, "the resistivity over the number of defects for each 100 of all the sites, µΩ·cm": {"r²SCAN": 5.1, "PBEsol": 4.9, "LDA": 4.9}, "each element's rough share of the states at the Fermi level within the atoms' spheres, in r²SCAN, %": {"Mo": 99, "N": 1}, "the relaxed cells, in PBEsol": {"density, g/cm³": 10.1, "the perfect crystal's density, g/cm³": 10.5, "swelling over the perfect crystal with as many sites, % by volume (unsure by 0.5 points or more)": 5.8, "a guest's mean number of host atoms within 1.25 times its distance from the second nearest": {"Mo": 6.0}, "the largest principal strain of any cell against the perfect crystal, at equal volumes, % (unsure by up to 2 points)": 2.0, "rms move of the atoms from their sites, Å": 0.22, "shortest and typical distance from an atom of the first element to the nearest of the second, Å": {"N–N": [2.63, 3.5], "N–Mo": [1.9, 1.97], "Mo–Mo": [2.46, 2.61]}}, "the first cell": {"vectors, Å": [[-3.235, -6.25, -12.697], [3.227, -12.543, 6.372], [-14.551, -1.58, 4.768]], "atoms, Å": [["N", 0.07, -17.16, -4.72], ["N", 1.67, -9.39, 3.0], ["N", -14.6, -9.42, -2.99], ["N", -11.2, -7.86, -6.39], ["N", -11.4, -9.45, 3.21], ["N", -11.11, -17.23, 0.01], ["N", -8.15, -6.16, -0.08], ["N", -9.62, -14.21, -1.74], ["N", -6.38, -14.09, 0.12], ["N", -11.33, -12.5, -3.3], ["N", -11.28, -4.64, -3.15], ["N", -9.67, -12.54, 1.54], ["N", 0.02, -14.13, 3.41], ["N", -0.04, -12.36, -1.61], ["N", -1.73, -14.17, 0.13], ["N", -13.03, -17.22, 3.33], ["N", -6.71, -7.71, 1.49], ["N", -4.89, -9.51, 3.42], ["N", -14.44, -7.84, -6.34], ["N", -3.06, -7.76, 1.48], ["N", -9.67, -14.1, -4.84], ["N", -6.44, -14.14, 7.87], ["N", -9.86, -7.75, 6.29], ["N", -1.64, -14.09, -6.39], ["Mo", -9.64, -18.83, -3.35], ["Mo", -7.97, -17.23, -4.84], ["Mo", -6.36, -15.67, -6.34], ["Mo", -6.37, -18.82, -3.21], ["Mo", -4.87, -17.25, -4.74], ["Mo", -3.22, -15.59, -6.33], ["Mo", -1.53, -14.1, -8.34], ["Mo", -1.92, -17.2, -4.71], ["Mo", -14.64, -13.97, -4.91], ["Mo", -13.03, -12.01, -6.34], ["Mo", -14.58, -17.22, -1.46], ["Mo", -12.98, -15.66, -3.26], ["Mo", -11.68, -13.96, -4.87], ["Mo", -9.61, -12.54, -6.34], ["Mo", -8.07, -11.0, -7.93], ["Mo", -6.46, -9.42, -9.51], ["Mo", -4.86, -7.8, -11.1], ["Mo", -12.51, -18.79, -0.01], ["Mo", -11.27, -17.25, -1.99], ["Mo", -9.57, -15.63, -3.29], ["Mo", -7.65, -14.1, -4.78], ["Mo", -6.38, -12.48, -6.36], ["Mo", -4.88, -10.92, -7.93], ["Mo", -3.32, -9.34, -9.54], ["Mo", -8.01, -17.29, -1.77], ["Mo", -6.34, -15.71, -3.18], ["Mo", -4.74, -14.09, -4.71], ["Mo", -3.18, -12.54, -6.34], ["Mo", -1.75, -10.94, -7.96], ["Mo", -4.79, -17.33, -1.58], ["Mo", -3.27, -15.69, -3.05], ["Mo", -1.72, -14.17, -4.44], ["Mo", 0.14, -15.76, -3.13], ["Mo", -16.12, -9.27, -6.35], ["Mo", -14.56, -7.86, -8.32], ["Mo", -14.68, -10.82, -4.69], ["Mo", -12.83, -9.21, -6.39], ["Mo", -11.27, -7.82, -8.34], ["Mo", -14.68, -14.2, -1.68], ["Mo", -13.32, -12.48, -3.18], ["Mo", -11.23, -10.96, -4.72], ["Mo", -9.73, -9.41, -6.36], ["Mo", -8.06, -7.88, -7.95], ["Mo", -6.48, -6.3, -9.5], ["Mo", -12.76, -15.69, -0.06], ["Mo", -11.64, -14.07, -1.76], ["Mo", -9.31, -12.6, -3.29], ["Mo", -7.99, -10.94, -4.78], ["Mo", -6.5, -9.4, -6.33], ["Mo", -4.99, -7.84, -7.91], ["Mo", -3.33, -6.21, -9.58], ["Mo", -11.39, -17.26, 1.99], ["Mo", -9.73, -15.67, -0.18], ["Mo", -7.63, -14.11, -1.53], ["Mo", -6.31, -12.46, -3.16], ["Mo", -4.84, -10.95, -4.75], ["Mo", -3.34, -9.44, -6.3], ["Mo", -2.05, -7.88, -7.9], ["Mo", -8.07, -17.23, 1.25], ["Mo", -6.33, -16.05, -0.04], ["Mo", -4.72, -14.07, -1.52], ["Mo", -3.28, -12.48, -3.14], ["Mo", -1.66, -10.96, -4.78], ["Mo", -3.16, -15.66, 0.08], ["Mo", -1.51, -13.94, -1.8], ["Mo", 0.12, -12.52, -3.6], ["Mo", -0.09, -15.66, 0.0], ["Mo", -14.45, -7.89, -4.35], ["Mo", -12.85, -6.24, -6.42], ["Mo", -14.68, -10.97, -1.58], ["Mo", -12.61, -9.42, -3.08], ["Mo", -11.23, -7.79, -4.41], ["Mo", -9.65, -6.43, -6.39], ["Mo", -12.95, -12.52, -0.09], ["Mo", -11.29, -11.06, -1.64], ["Mo", -9.56, -9.39, -3.15], ["Mo", -8.08, -7.83, -4.7], ["Mo", -6.51, -6.29, -6.31], ["Mo", -4.89, -4.72, -7.9], ["Mo", -12.98, -15.27, 3.16], ["Mo", -11.21, -14.06, 1.61], ["Mo", -9.68, -12.62, -0.42], ["Mo", -8.02, -10.9, -1.61], ["Mo", -6.44, -9.36, -3.14], ["Mo", -4.94, -7.86, -4.73], ["Mo", -3.38, -6.3, -6.27], ["Mo", -9.62, -15.71, 3.2], ["Mo", -8.04, -14.05, 1.51], ["Mo", -6.34, -12.12, 0.03], ["Mo", -4.78, -10.89, -1.54], ["Mo", -3.27, -9.43, -3.15], ["Mo", -1.74, -7.88, -4.72], ["Mo", -6.51, -15.72, 3.26], ["Mo", -4.94, -14.11, 1.66], ["Mo", -3.2, -12.54, 0.1], ["Mo", -1.62, -10.98, -1.59], ["Mo", -0.08, -9.44, -3.26], ["Mo", -1.58, -14.14, 2.07], ["Mo", -0.08, -12.6, 0.37], ["Mo", 1.54, -14.11, 1.81], ["Mo", -16.26, -6.63, -3.03], ["Mo", -14.6, -7.92, -1.46], ["Mo", -12.88, -6.19, -3.05], ["Mo", -12.97, -9.46, 0.05], ["Mo", -11.38, -7.89, -1.42], ["Mo", -9.77, -6.19, -3.11], ["Mo", -8.07, -4.75, -4.72], ["Mo", -13.07, -12.49, 3.18], ["Mo", -11.29, -11.05, 1.61], ["Mo", -9.76, -9.46, -0.06], ["Mo", -8.15, -7.76, -1.54], ["Mo", -6.49, -6.28, -3.15], ["Mo", -4.93, -4.76, -4.71], ["Mo", -11.38, -14.15, 4.84], ["Mo", -9.67, -12.64, 3.5], ["Mo", -8.15, -11.07, 1.55], ["Mo", -6.51, -9.24, 0.05], ["Mo", -4.85, -7.86, -1.59], ["Mo", -3.29, -6.4, -3.14], ["Mo", -1.69, -4.78, -4.73], ["Mo", -9.9, -15.74, 6.43], ["Mo", -8.08, -14.17, 4.8], ["Mo", -6.46, -12.57, 3.25], ["Mo", -4.83, -10.93, 1.72], ["Mo", -3.21, -9.36, 0.04], ["Mo", -1.69, -7.87, -1.61], ["Mo", -4.82, -14.14, 4.75], ["Mo", -3.25, -12.53, 3.24], ["Mo", -1.64, -10.96, 1.61], ["Mo", -0.07, -9.46, 0.0], ["Mo", -1.57, -14.14, 4.89], ["Mo", -0.01, -12.17, 3.3], ["Mo", -12.91, -12.5, 6.35], ["Mo", -14.77, -4.7, -1.47], ["Mo", -14.68, -7.88, 1.6], ["Mo", -13.13, -6.32, 0.08], ["Mo", -11.48, -4.68, -1.18], ["Mo", -13.35, -9.48, 3.17], ["Mo", -11.55, -7.94, 1.71], ["Mo", -10.13, -6.26, 0.13], ["Mo", -8.06, -4.72, -1.52], ["Mo", -6.53, -3.17, -3.13], ["Mo", -11.34, -11.01, 4.67], ["Mo", -9.47, -9.45, 3.2], ["Mo", -8.63, -7.79, 1.56], ["Mo", -6.16, -6.29, 0.03], ["Mo", -4.84, -4.75, -1.56], ["Mo", -3.26, -3.54, -3.13], ["Mo", -11.42, -14.11, 8.02], ["Mo", -9.73, -12.7, 6.38], ["Mo", -7.98, -11.08, 4.8], ["Mo", -6.83, -9.32, 3.26], ["Mo", -4.87, -7.98, 1.99], ["Mo", -3.13, -6.31, 0.03], ["Mo", -1.62, -4.74, -1.55], ["Mo", -8.44, -14.19, 7.88], ["Mo", -6.43, -12.62, 6.38], ["Mo", -4.84, -10.98, 4.81], ["Mo", -2.93, -9.36, 3.19], ["Mo", -1.15, -7.73, 1.53], ["Mo", 0.04, -6.17, -0.02], ["Mo", -3.15, -12.58, 6.35], ["Mo", -1.63, -10.97, 4.87], ["Mo", -0.27, -9.34, 3.27], ["Mo", 0.01, -12.51, 6.41], ["Mo", 1.63, -10.9, 4.76], ["Mo", -14.64, -4.76, 1.66], ["Mo", -13.03, -6.27, 3.2], ["Mo", -11.48, -4.72, 1.73], ["Mo", -9.71, -3.09, 0.03], ["Mo", -12.88, -9.46, 6.27], ["Mo", -11.32, -7.86, 4.74], ["Mo", -9.81, -6.17, 3.23], ["Mo", -8.15, -4.75, 1.52], ["Mo", -6.36, -3.2, -0.02], ["Mo", -10.93, -11.04, 7.9], ["Mo", -9.61, -9.73, 6.27], ["Mo", -8.19, -7.71, 4.87], ["Mo", -6.57, -6.3, 3.19], ["Mo", -4.79, -4.74, 1.64], ["Mo", -3.21, -3.19, 0.06], ["Mo", -1.66, -1.56, -1.53], ["Mo", -9.72, -12.56, 9.52], ["Mo", -7.96, -11.01, 7.82], ["Mo", -6.47, -9.38, 6.43], ["Mo", -4.8, -7.87, 4.82], ["Mo", -3.15, -6.26, 3.17], ["Mo", -1.57, -4.64, 1.6], ["Mo", -0.05, -3.05, 0.04], ["Mo", -1.6, -7.75, 4.83], ["Mo", 0.02, -6.17, 3.19], ["Mo", -13.09, -3.16, 3.2], ["Mo", -12.97, -6.16, 6.34], ["Mo", -11.41, -4.62, 4.75], ["Mo", -9.68, -3.11, 3.05], ["Mo", -7.67, -1.64, 1.46], ["Mo", -8.07, -4.65, 4.71], ["Mo", -6.38, -3.23, 3.14], ["Mo", -4.72, -1.61, 1.6], ["Mo", -0.03, -18.69, -6.29]]}, "run_times": ["relaxations with the learned potential PET-MAD, and not DFT, 5 runs (55 to 224 atoms): 24 to 60 s each on 4 vCPUs (AMD EPYC).", "PBEsol relaxation, in VASP, 8 runs (200 to 224 atoms): 755 to 11,994 s each on 32 vCPUs (AMD EPYC, Intel Xeon).", "r²SCAN single point with optical matrix elements, in VASP, 6 runs (200 to 224 atoms): 2,000 to 7,526 s each on 32 vCPUs (AMD EPYC, Intel Xeon).", "PBEsol single point with optical matrix elements, in VASP, 6 runs (200 to 224 atoms): 1,331 to 5,013 s each on 32 vCPUs (AMD EPYC).", "LDA single point with optical matrix elements, in VASP, 6 runs (200 to 224 atoms): 1,107 to 3,887 s each on 32 vCPUs (AMD EPYC, Intel Xeon)."]}